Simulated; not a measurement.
{"formula": "HfSnSe4", "space_group": "C2/m", "property": "band gap", "method": {"name": "HSE06, without phonons or spin–orbit coupling, but for the values that name the coupling", "program": "dft", "known_error": "In our tests on 27 semiconductors to which it gave under 1 eV, HSE06 missed the measured gap by 0.2 eV on average."}, "notes": ["The change that spin–orbit coupling makes to the gap is from HSE06 made self-consistent with it.", "The gap with the coupling is the one to compare with measurement.", "In our tests on 16 gaps under 4 eV, HSE06 with the coupling was 0.2 eV narrower than measured on average, and it can be 1 eV narrower in an ionic crystal.", "Coordinates of k are in the reciprocal axes of the conventional cell."], "caution": "The crystal's structure or ground state is in some doubt; see the notes after the results.", "values": {"band_gap_eV": 0.26, "gap_type": "indirect", "valence_top_at": "Γ", "conduction_bottom_at": "zone-boundary point k = (0.5, 0.5, −0.5)", "least_direct_gap_eV": 0.97, "least_direct_gap_at": "Γ", "band_gap_with_spin_orbit_eV": 0.08, "least_direct_gap_with_spin_orbit_eV": 0.79}, "structure": {"cell": {"a": 12.733, "b": 3.778, "c": 6.645, "beta": 98.77}, "sites": [["Hf", "2a", 0, 0, 0], ["Sn", "2d", 0, 0.5, 0.5], ["Se", "4i", 0.1245, 0, 0.3702], ["Se", "4i", 0.3756, 0, 0.1219]], "relaxed_in": "r²SCAN+rVV10", "starting_structure": "a calculated one from the Alexandria database"}, "ground_state": {"method": "r²SCAN+rVV10", "program": "dft", "energy_above_hull_meV_per_atom": 60, "band_gap_eV": 0.0, "band_gap_with_spin_orbit_eV": 0.0, "magnetic_order": "none"}, "notes_on_the_results": {"notes": ["The remaining notes are on the crystal's structure and ground state.", "The ground state's bands, in r²SCAN+rVV10, touch or overlap only slightly, and that functional can close a real gap."]}, "run_times": {"this_property": ["HSE06 single point with band energies, 4 runs (6 atoms): from 18 s (80 k-points, bands at 4 k-points) to 22 s (96 k-points, bands at 5 k-points) on 16 vCPUs (AMD EPYC), summing to 79 s.", "HSE06+SOC single point (6 atoms, 80 k-points): 1.9 min on 16 vCPUs (AMD EPYC).", "HSE06+SOC single point with band energies (6 atoms, 80 k-points, bands at 5 k-points): 2.4 min on 16 vCPUs (AMD EPYC).", "Together these used 90 vCPU-minutes."]}}